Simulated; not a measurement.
{"formula": "YSc3O6", "space_group": "Ia-3", "property": "point defect", "of": {"defect": "Mg on Sc's site"}, "method": {"name": "HSE06 supercell at one k-point, with the atoms relaxed from where r²SCAN left them after a search in PBEsol, and corrected for its size, with r²SCAN's changes of energy in a larger supercell of 160 atoms", "program": "VASP 6.6.1, with our DFT code for the band gap and the permittivities, and pydefect 0.10.1 for the correction", "known_error": "Only two deep acceptors' levels were checked, which were 0.06 and 0.13 eV deeper than measured; it binds localised holes less deeply than our study in r²SCAN, by up to 2 eV in the widest gaps; those tests had no larger supercell and no relaxation in the hybrid."}, "notes": ["This Mg has no valence electron left to give once the defect's charge is −1, so at +1 the further holes are on the host's atoms. Only the nearest neighbours are listed, so longer bonds may be left out.", "The remaining notes are on the crystal's structure and ground state.", "The gap in r²SCAN is typically 20 to 30% too narrow, by our tests."], "caution": "Some of these results are doubtful; see the notes after them.", "structure": {"cell": {"a": 10.032}, "sites": [["Y", "8a", 0, 0, 0], ["Sc", "24d", 0.2804, 0, 0.25], ["O", "48e", 0.1022, 0.1484, 0.6318]], "relaxed_in": "r²SCAN", "starting_structure": "an ordered model of a disordered alloy, made by putting other elements into a structure from the Materials Project or the Crystallography Open Database and relaxing it with the learned potential PET-OMat"}, "values": {"host_band_gap_eV": 5.43, "stable_charges": [1, -1], "transition_levels": [{"charges": "+1/-1", "above_valence_band_eV": 1.06, "below_conduction_band_eV": 4.37}]}, "ground_state": {"method": "r²SCAN", "program": "our DFT code", "energy_above_hull_meV_per_atom": 33, "magnetic_order": "none"}, "notes_on_the_results": {"notes": ["Charges from +1 to −1 were calculated, in a supercell of 80 atoms whose images lie 10.0 Å apart. There, at one mean-value k-point, away from Γ, VASP relaxed 17 defect structures with PBEsol, and then, with r²SCAN, the best at each charge that the defect held. A relaxation stops, often at its first step in the second functional, once it is predicted to gain under 4 meV more in the first or 8 meV in the second, and that gain is counted. One that runs out of steps may have up to 50 meV left. The size correction (after Kumagai and Oba) uses a static permittivity of 17.1.", "VASP then relaxed the perfect cell and four of the defect's structures in HSE06, on the same lattice. The perfect cell's atoms moved by up to 0.01 Å, which gained 0.01 eV, and the defect's structures were given the same moves beforehand. The valence-band top is the perfect cell's highest level, moved by r²SCAN's step from its k-point to the true top. The gap of 5.43 eV is HSE06's by our DFT code on r²SCAN's structure, plus the 0.02 eV by which relaxing widened it at the cell's k-point.", "With r²SCAN, VASP also relaxed the states that are stable or nearly so in a larger supercell, of 160 atoms whose images lie 14.2 Å apart, and corrected them likewise. That changed their energies by +0.02 eV at +1, −0.02 eV at 0 and +0.02 eV at −1. HSE06 wasn't run in that cell, and its energies at those charges are given the same changes.", "As the Fermi level rises through the gap, the defect's charge goes from +1 to −1. (+1/−1) lies 1.06 eV above the valence-band top and 4.37 eV below the conduction-band bottom. It takes more than one electron at once (negative U), and there the charge 0 lies 0.24 eV higher.", "Counting from the valence-band top, the study from r²SCAN's energies, in HSE06's gap of 5.41 eV on r²SCAN's structure, has (+1/0) unsettled at 0.72 eV; (0/−1) at 1.07 eV. That study's energy at a charge of 0 isn't plain r²SCAN's, whose self-interaction tends to spread a carrier. The trapped hole's energy is taken from its orbital, as calculated in the same structure without that carrier.", "At a charge of −1, it has 6 O at 2.07 to 2.33 Å, where Sc had 6 O at 2.08 to 2.23 Å. At a charge of +1, it has 6 O at 2.07 to 2.11 Å, where Sc had 6 O at 2.08 to 2.23 Å, and 2 O atoms have moved 0.7 Å off their sites, and two O have formed a bond of 1.50 Å.", "The defect's own relaxation in HSE06 gained 0.03 eV at +1, 0.01 eV at 0 and 0.01 eV at −1. With self-interaction taken out, the study in r²SCAN traps a hole 1.07 eV from the valence-band top, at a charge of 0. Methods can differ by half an eV or more on such a carrier, even on one structure.", "The following capture's numbers are only for information, and aren't settled, since one of its two states isn't counted as stable. At a charge of 0 the defect can capture an electron from the conduction-band bottom, which frees 4.61 eV. The atoms then move, by 2.4 amu^½ Å in mass-weighted distance, and give 1.36 eV to phonons, so the emission peaks at 3.26 eV. Of that relaxation, 0.33 eV is the correction for the cell's size, mostly for the ions' polarisation beyond it. The motion and its forces are only those within the cell. By the forces that set off that motion, the phonons' mean energy is 56 meV, and so the Huang–Rhys factor is 24. That makes the band 0.65 eV wide at half its height in the cold, and 0.73 eV at 300 K. The two states' parabolas cross 2.0 eV up, which is the classical barrier to capture without light. Any error in HSE06's gap passes into these energies. This capture is at the level (0/−1), 0.82 eV above the valence-band top and 4.61 eV below the conduction-band bottom. That isn't among the levels above, since the state at a charge of 0 misses being stable by 0.24 eV where it comes nearest. In that state, with one unpaired electron and 67% of the atoms' spin on one O, it has 5 O at 1.98 to 2.22 Å, where Sc had 6 O at 2.08 to 2.23 Å (of which 1 O is now 2.67 Å away).", "HSE06 often makes so wide a gap too narrow, by a few tenths of an eV or, in the widest, by over 2 eV, so levels may lie further from one edge or both than is given, and one just inside the true gap may be missed."]}, "run_times": {"this_property": ["Our DFT code, r²SCAN single point (40 atoms, 3×3×3 k-mesh): 6 s on 16 vCPUs (AMD EPYC).", "Our DFT code, HSE06 single point with band energies (40 atoms, 3×3×3 k-mesh, bands at 4 k-points): 2.9 min on 16 vCPUs (AMD EPYC).", "Our DFT code, r²SCAN single point with band energies (40 atoms, 32 k-points, bands at 4 k-points): 40 s on 4 vCPUs (Intel Xeon Platinum 8259CL).", "Our DFT code, r²SCAN DFPT Γ-point phonons, permittivity and Born charges with their ground state (40 atoms, 3×3×3 k-mesh, further k-points of its own for the field's response): 1.7 min on 16 vCPUs (AMD EPYC).", "pydefect, finite-size charge corrections, 31 runs: 2 to 3 s each on 4 vCPUs (AMD EPYC), summing to 66 s.", "Its runs, timed or not, include those on the perfect crystal, and the semilocal search for the defect's structures."]}}